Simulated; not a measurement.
{"formula": "RbLuZnSe3", "space_group": "Cmcm", "property": "electric field gradients and quadrupole couplings", "method": {"name": "r²SCAN+rVV10", "program": "dft", "known_error": "In our tests on 74 crystals, 83 quadrupole couplings of various elements lay typically 10% from the measured ones, and within 25% four times in five, though small ones can be far off."}, "notes": ["The gradients are for atoms at rest. Vzz is the tensor's principal value of largest size. A coupling is the size of eQVzz/h, for the isotope's tabulated quadrupole moment Q (Stone, IAEA, INDC(NDS)-0833, 2021). A site's number counts its element's sites in the structure's order.", "Spin–orbit coupling is left out, which can move the gradients at and beside Lu. In our tests it moved some heavy elements' by next to nothing, and Bi's in Bi₂Se₃ by over half.", "The remaining notes are on the crystal's structure and ground state.", "The gap in r²SCAN+rVV10 is typically 20 to 30% too narrow, by our tests."], "structure": {"cell": {"a": 4.053, "b": 15.032, "c": 10.696}, "sites": [["Rb", "4c", 0, 0.2561, 0.25], ["Lu", "4a", 0, 0, 0], ["Zn", "4c", 0, 0.54, 0.25], ["Se", "4c", 0, 0.9402, 0.25], ["Se", "8f", 0, 0.3768, 0.5565]], "relaxed_in": "r²SCAN+rVV10", "starting_structure": "a calculated one, made by putting other elements into a structure from the Materials Project or the Crystallography Open Database and relaxing it with the learned potential PET-OMat"}, "values": {"sites": {"Rb": {"Vzz_1e21_V_per_m2": 1.84, "asymmetry": 0.32, "isotope": "87Rb", "quadrupole_coupling_size_MHz": 5.94, "highest_NQR_line_MHz": 3.02}, "Lu": {"Vzz_1e21_V_per_m2": 8.93, "asymmetry": 0.12, "isotope": "175Lu", "quadrupole_coupling_size_MHz": 754, "highest_NQR_line_MHz": 161}, "Zn": {"Vzz_1e21_V_per_m2": -3.57, "asymmetry": 0.33, "Vzz_axis": "along c", "isotope": "67Zn", "quadrupole_coupling_size_MHz": 10.5, "highest_NQR_line_MHz": 3.1}, "Se1": {"Vzz_1e21_V_per_m2": 9.46, "asymmetry": 0.57}, "Se2": {"Vzz_1e21_V_per_m2": 14.7, "asymmetry": 0.06}}}, "ground_state": {"method": "r²SCAN+rVV10", "program": "dft", "energy_above_hull_meV_per_atom": 0, "magnetic_order": "none"}, "run_times": {"this_property": ["r²SCAN+rVV10 single point with electric field gradients (12 atoms, 120 k-points): 43 s on 4 vCPUs (Intel Xeon)."]}}